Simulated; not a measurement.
{"material": "Cr(110) on Ti₂N(101) (anti-rutile structure)", "family": "metal films on conducting carbides and nitrides", "design": {"metal": "Cr(110)", "substrate": "Ti2N(101)"}, "interface": "Cr(110) on Ti₂N(101) (anti-rutile structure)", "metal_structure": "bcc", "model": "A clean film on a clean face, at 0 K. It is strained to a common cell with at least six of its atoms to a layer, and never to a smaller one or a multiple of that, even where the two lattices match, so it usually meets the face at many different sites. The work of adhesion is the work to part them, or twice the metal's surface energy if that is less. The contact angle follows from it by the Young–Dupré equation.", "method": "r²SCAN+rVV10 with PAW at 450 eV, in our DFT code. The learned potential PET-MAD searched for the face's reconstruction and the film's placing, and DFT relaxed the lowest that it found, with the ceramic's lower half held and the film's outer layers rigid. There is no dipole correction. Each material's crystal and surface energy, and an insulator's band edges, were calculated once beforehand, and aren't among this design's timed runs.", "check_against_measurements": {"summary": "The work of adhesion was compared with published wetting, mostly read at second hand (Samsonov 1980, Xiao 1996, Nicholas 1998, Frage 2002, and others). Nearly all is of liquid drops, whose works were divided by 0.78, the median ratio of the liquids' measured tensions to the calculated surface energies. Only six pairs on these crystals were scored, too few for a verdict. Changes between Ag, Cu, Co and Ni on TiN were 0.89 J/m² off, against 1.68 for predicting none. The one change of substrate was 2.7 J/m² off, against a single doubtful angle for Co on ZrN, so the least change is supported only for a change of metal. On TiN and TiC, Ag, Cu, Co and Sn came out 0.5 to 1.2 J/m² too high. Pairs that reacted in the laboratory or were disputed were left out, though some are allowed here, such as Co on TiC. The angle was not scored, and the height is unchecked. Those six are all on the rock salt structure. Two that were found later, Cu on Mo₂C and Ag on Ti₂SnC, were missed by 0.1 and 0.2 J/m². The second was calculated to wet fully, so its value is just twice silver's surface energy. The other structures are unchecked, as are films of Sb, Bi and compounds.", "properties": {"work of adhesion": {"bar": "missed, with an error in a change of 1.30 J/m² where at most 0.45 was allowed, on 4 independent changes where 8 were needed", "least_change_taken_as_resolved": "1.5 J/m²"}}}, "warnings": ["This method makes chromium far too magnetic, with 2.4 to 2.8 μB inside test films and a lattice constant of 2.945 Å in our DFT code, and 2.7 μB and 2.950 Å for the crystal in VASP, against a measured 0.62 μB and 2.884 Å (as quoted by Harris-Lee et al. 2021, arXiv:2103.02532). Held nonmagnetic, in cells of other strains, its surface energy was a quarter higher, and its work to part about 0.1 J/m² higher on three oxides and 1.0 higher on one nitride. So its values needn't be real chromium's.", "The pair was screened for reactions by a potential with no spin, which can miss this metal's."], "caution": "Some of these results are doubtful; see the notes after them.", "work_of_adhesion_J_per_m2": 3.21, "work_to_part_J_per_m2": 3.21, "work_to_part_before_sides_relax_J_per_m2": 3.75, "work_to_part_by_PET_MAD_J_per_m2": 3.62, "given_back_as_sides_relax_J_per_m2": {"film": 0.49, "ceramic": 0.05}, "contact_angle_degrees": 89, "metal_surface_energy_J_per_m2": 3.13, "ceramic_surface_energy_mean_of_both_faces_J_per_m2": 2.99, "first_layer_above_highest_ceramic_atom_angstrom": 1.96, "first_layer_to_nearest_ceramic_atom": {"Cr–Ti": {"least_angstrom": 2.4, "mean_angstrom": 2.67, "film_atoms": 14, "film_atoms_near_the_least": 8, "near_means_within_angstrom": 0.35}, "Cr–N": {"least_angstrom": 2.13, "mean_angstrom": 2.9, "film_atoms": 14, "film_atoms_near_the_least": 5, "near_means_within_angstrom": 0.35}}, "in_the_top_angstrom_of_a_cell_of_the_bare_face": "2 Ti and 2 N", "area_angstrom2": 85.3, "film_principal_strains": [0.057, -0.0597], "angle_as_laid_between_film_shortest_in_plane_bond_and_face_shortest_repeat_degrees": 0.0, "k_mesh": [5, 2, 1], "crystals": ["Ti₂N is indexed in P42/mnm, with a = 4.925 Å, c = 3.019 Å, as DFT relaxed it. It started from the Crystallography Open Database's entry 1100031, which PET-MAD relaxed first."], "structure_relaxed_by_PET_MAD": {"cell_angstrom": [[0.0, 4.925, 0.0], [-17.329, 0.0, 0.0], [0.0, 0.0, 27.587]], "elements": ["Ti", "Ti", "Ti", "Ti", "Ti", "Ti", "N", "N", "N", "N", "N", "N", "Ti", "Ti", "Ti", "Ti", "Ti", "Ti", "Ti", "Ti", "Ti", "Ti", "Ti", "Ti", "N", "N", "N", "N", "N", "N", "Ti", "Ti", "Ti", "Ti", "Ti", "Ti", "Ti", "Ti", "Ti", "Ti", "Ti", "Ti", "N", "N", "N", "N", "N", "N", "Ti", "Ti", "Ti", "Ti", "Ti", "Ti", "Ti", "Ti", "Ti", "Ti", "Ti", "Ti", "N", "N", "N", "N", "N", "N", "Ti", "Ti", "Ti", "Ti", "Ti", "Ti", "Cr", "Cr", "Cr", "Cr", "Cr", "Cr", "Cr", "Cr", "Cr", "Cr", "Cr", "Cr", "Cr", "Cr", "Cr", "Cr", "Cr", "Cr", "Cr", "Cr", "Cr", "Cr", "Cr", "Cr", "Cr", "Cr", "Cr", "Cr", "Cr", "Cr", "Cr", "Cr", "Cr", "Cr", "Cr", "Cr", "Cr", "Cr", "Cr", "Cr", "Cr", "Cr", "Cr", "Cr", "Cr", "Cr", "Cr", "Cr", "Cr", "Cr", "Cr", "Cr", "Cr", "Cr", "Cr", "Cr"], "positions_angstrom": [[-4.244, 3.407, 5.503], [-10.02, 3.407, 5.503], [-15.796, 3.407, 5.503], [-1.361, 3.975, 5.5], [-7.138, 3.975, 5.5], [-12.914, 3.975, 5.5], [-0.214, 2.407, 5.941], [-5.99, 2.407, 5.941], [-11.767, 2.407, 5.941], [-3.103, 0.056, 5.941], [-8.88, 0.056, 5.941], [-14.656, 0.056, 5.941], [-1.957, 1.556, 6.743], [-7.734, 1.556, 6.743], [-13.51, 1.556, 6.743], [-4.846, 0.906, 6.745], [-10.623, 0.906, 6.745], [-16.399, 0.906, 6.745], [-0.134, 3.438, 7.863], [-5.91, 3.438, 7.863], [-11.686, 3.438, 7.863], [-3.022, 3.948, 7.863], [-8.798, 3.948, 7.863], [-14.575, 3.948, 7.863], [-1.834, 2.455, 8.602], [-7.61, 2.455, 8.602], [-13.387, 2.455, 8.602], [-4.722, 0.007, 8.602], [-10.498, 0.007, 8.602], [-16.274, 0.007, 8.602], [-3.486, 1.462, 9.362], [-9.263, 1.462, 9.362], [-15.039, 1.462, 9.362], [-0.598, 1.001, 9.362], [-6.374, 1.001, 9.362], [-12.151, 1.001, 9.362], [-1.734, 3.425, 10.447], [-7.509, 3.415, 10.44], [-13.271, 3.406, 10.44], [-4.625, 3.972, 10.448], [-10.394, 3.969, 10.436], [-16.162, 3.965, 10.444], [-3.416, 2.484, 11.217], [-9.201, 2.469, 11.186], [-14.946, 2.459, 11.19], [-0.518, 4.925, 11.19], [-6.317, 4.926, 11.187], [-12.072, 4.911, 11.184], [-5.161, 1.566, 11.897], [-10.937, 1.554, 11.877], [-16.674, 1.556, 11.886], [-2.244, 0.923, 11.912], [-8.073, 0.892, 11.86], [-13.802, 0.88, 11.873], [-3.297, 3.348, 13.147], [-9.08, 3.308, 13.092], [-14.758, 3.283, 13.101], [-0.307, 4.059, 13.084], [-6.202, 4.086, 13.101], [-11.904, 4.062, 13.096], [-5.127, 2.548, 13.785], [-10.834, 2.517, 13.781], [-16.515, 2.48, 13.777], [-2.098, 4.899, 13.753], [-8.015, 4.889, 13.721], [-13.654, 4.828, 13.775], [-1.006, 1.66, 14.266], [-6.946, 1.633, 14.232], [-12.561, 1.56, 14.266], [-3.964, 0.887, 14.291], [-9.75, 0.886, 14.324], [-15.382, 0.838, 14.27], [-13.566, 4.198, 15.81], [-11.151, 5.413, 16.259], [-16.274, 7.887, 15.754], [-20.896, 4.845, 16.451], [-18.471, 6.504, 16.498], [-23.103, 3.293, 15.928], [-25.81, 6.956, 16.237], [-13.748, 6.735, 16.254], [-10.904, 3.08, 15.878], [-16.312, 5.182, 16.271], [-20.736, 7.386, 16.251], [-18.897, 4.218, 15.559], [-23.248, 5.786, 16.303], [-25.26, 4.236, 15.63], [-14.79, 5.903, 18.073], [-12.282, 7.341, 17.981], [-17.274, 4.442, 18.059], [-22.142, 6.628, 18.139], [-19.687, 3.127, 18.16], [-24.613, 5.152, 18.019], [-27.093, 3.814, 17.979], [-12.324, 4.847, 18.017], [-27.134, 6.264, 18.056], [-14.796, 3.495, 18.002], [-19.674, 5.56, 18.2], [-17.17, 6.974, 18.176], [-22.168, 4.104, 18.141], [-24.612, 7.647, 18.028], [-13.508, 4.144, 20.005], [-11.033, 5.551, 20.005], [-15.984, 7.661, 20.005], [-20.935, 4.847, 20.005], [-18.459, 6.254, 20.005], [-23.41, 3.44, 20.005], [-25.886, 6.958, 20.005], [-13.508, 6.606, 20.005], [-11.032, 3.088, 20.005], [-15.984, 5.199, 20.005], [-20.935, 7.31, 20.005], [-18.459, 3.792, 20.005], [-23.41, 5.902, 20.005], [-25.886, 4.495, 20.005], [-14.746, 5.902, 22.087], [-12.27, 7.31, 22.087], [-17.222, 4.495, 22.087], [-22.173, 6.606, 22.087], [-19.697, 3.088, 22.087], [-24.648, 5.199, 22.087], [-27.124, 3.792, 22.087], [-12.27, 4.847, 22.087], [-27.124, 6.254, 22.087], [-14.746, 3.44, 22.087], [-19.697, 5.551, 22.087], [-17.222, 6.958, 22.087], [-22.173, 4.144, 22.087], [-24.648, 7.661, 22.087]]}, "structure_relaxed_by_DFT": {"cell_angstrom": [[0.0, 4.925, 0.0], [-17.329, 0.0, 0.0], [0.0, 0.0, 27.587]], "elements": ["Ti", "Ti", "Ti", "Ti", "Ti", "Ti", "N", "N", "N", "N", "N", "N", "Ti", "Ti", "Ti", "Ti", "Ti", "Ti", "Ti", "Ti", "Ti", "Ti", "Ti", "Ti", "N", "N", "N", "N", "N", "N", "Ti", "Ti", "Ti", "Ti", "Ti", "Ti", "Ti", "Ti", "Ti", "Ti", "Ti", "Ti", "N", "N", "N", "N", "N", "N", "Ti", "Ti", "Ti", "Ti", "Ti", "Ti", "Ti", "Ti", "Ti", "Ti", "Ti", "Ti", "N", "N", "N", "N", "N", "N", "Ti", "Ti", "Ti", "Ti", "Ti", "Ti", "Cr", "Cr", "Cr", "Cr", "Cr", "Cr", "Cr", "Cr", "Cr", "Cr", "Cr", "Cr", "Cr", "Cr", "Cr", "Cr", "Cr", "Cr", "Cr", "Cr", "Cr", "Cr", "Cr", "Cr", "Cr", "Cr", "Cr", "Cr", "Cr", "Cr", "Cr", "Cr", "Cr", "Cr", "Cr", "Cr", "Cr", "Cr", "Cr", "Cr", "Cr", "Cr", "Cr", "Cr", "Cr", "Cr", "Cr", "Cr", "Cr", "Cr", "Cr", "Cr", "Cr", "Cr", "Cr", "Cr"], "positions_angstrom": [[-4.244, 3.407, 5.503], [-10.02, 3.407, 5.503], [-15.796, 3.407, 5.503], [-1.361, 3.975, 5.5], [-7.138, 3.975, 5.5], [-12.914, 3.975, 5.5], [-0.214, 2.407, 5.941], [-5.99, 2.407, 5.941], [-11.767, 2.407, 5.941], [-3.103, 0.056, 5.941], [-8.88, 0.056, 5.941], [-14.656, 0.056, 5.941], [-1.957, 1.556, 6.743], [-7.734, 1.556, 6.743], [-13.51, 1.556, 6.743], [-4.846, 0.906, 6.745], [-10.623, 0.906, 6.745], [-16.399, 0.906, 6.745], [-0.134, 3.438, 7.863], [-5.91, 3.438, 7.863], [-11.686, 3.438, 7.863], [-3.022, 3.948, 7.863], [-8.798, 3.948, 7.863], [-14.575, 3.948, 7.863], [-1.834, 2.455, 8.602], [-7.61, 2.455, 8.602], [-13.387, 2.455, 8.602], [-4.722, 0.007, 8.602], [-10.498, 0.007, 8.602], [-16.274, 0.007, 8.602], [-3.486, 1.462, 9.362], [-9.263, 1.462, 9.362], [-15.039, 1.462, 9.362], [-0.598, 1.001, 9.362], [-6.374, 1.001, 9.362], [-12.151, 1.001, 9.362], [-1.749, 3.436, 10.431], [-7.53, 3.438, 10.428], [-13.293, 3.433, 10.424], [-4.637, 3.942, 10.432], [-10.408, 3.962, 10.428], [-16.183, 3.948, 10.426], [-3.414, 2.467, 11.2], [-9.195, 2.479, 11.181], [-14.958, 2.462, 11.171], [-0.524, 4.917, 11.178], [-6.314, 4.907, 11.19], [-12.074, 4.924, 11.17], [-5.113, 1.486, 11.888], [-10.91, 1.536, 11.885], [-16.658, 1.508, 11.896], [-2.219, 0.954, 11.917], [-8.021, 0.958, 11.909], [-13.784, 0.938, 11.881], [-3.306, 3.348, 13.092], [-9.085, 3.38, 13.06], [-14.817, 3.351, 13.025], [-0.373, 4.022, 13.032], [-6.214, 4.0, 13.053], [-11.952, 4.058, 13.042], [-5.068, 2.483, 13.731], [-10.839, 2.58, 13.788], [-16.524, 2.523, 13.78], [-2.109, 4.877, 13.786], [-7.986, 4.873, 13.805], [-13.684, 4.851, 13.783], [-0.944, 1.579, 14.304], [-6.79, 1.533, 14.318], [-12.54, 1.547, 14.271], [-3.875, 0.891, 14.339], [-9.71, 0.988, 14.274], [-15.379, 0.915, 14.283], [-13.567, 4.258, 15.865], [-11.068, 5.591, 16.456], [-16.284, 8.008, 15.823], [-20.953, 5.04, 16.71], [-18.546, 6.548, 16.689], [-23.26, 3.515, 16.367], [-25.795, 6.972, 16.44], [-13.687, 6.764, 16.488], [-10.92, 3.116, 15.95], [-16.23, 5.443, 16.542], [-20.869, 7.515, 16.494], [-18.799, 4.188, 15.711], [-23.279, 5.99, 16.627], [-25.583, 4.449, 15.988], [-14.799, 6.04, 18.52], [-12.3, 7.462, 18.424], [-17.303, 4.624, 18.482], [-22.19, 6.765, 18.603], [-19.73, 3.274, 18.58], [-24.661, 5.3, 18.515], [-27.119, 3.898, 18.411], [-12.334, 4.972, 18.449], [-27.148, 6.377, 18.471], [-14.831, 3.6, 18.414], [-19.731, 5.724, 18.613], [-17.254, 7.124, 18.571], [-22.188, 4.268, 18.603], [-24.65, 7.783, 18.496], [-13.541, 4.285, 20.608], [-11.065, 5.692, 20.608], [-16.016, 7.803, 20.608], [-20.967, 4.989, 20.608], [-18.492, 6.396, 20.608], [-23.443, 3.582, 20.608], [-25.919, 7.099, 20.608], [-13.541, 6.748, 20.608], [-11.065, 3.23, 20.608], [-16.016, 5.34, 20.608], [-20.967, 7.451, 20.608], [-18.492, 3.933, 20.608], [-23.443, 6.044, 20.608], [-25.919, 4.637, 20.608], [-14.778, 6.044, 22.691], [-12.303, 7.451, 22.691], [-17.254, 4.637, 22.691], [-22.205, 6.748, 22.691], [-19.73, 3.23, 22.691], [-24.681, 5.34, 22.691], [-27.156, 3.933, 22.691], [-12.303, 4.989, 22.691], [-27.156, 6.396, 22.691], [-14.778, 3.582, 22.691], [-19.73, 5.692, 22.691], [-17.254, 7.099, 22.691], [-22.205, 4.285, 22.691], [-24.681, 7.803, 22.691]]}, "notes_on_the_results": {"warnings": ["Some of the ceramic's atoms have moments in the joined cell, so its bare slab was relaxed with spin too, from those moments. That lowered it by 0.32 J/m², with moments that ended at up to 0.62 μB. The work to part allows for this, though only roughly, since the two cells' moments needn't be arranged alike. The ceramic's surface energy doesn't."]}, "run_times": ["search of a film's placings with PET-MAD (128 atoms): 103 s on 16 vCPUs (AMD EPYC).", "r²SCAN+rVV10 relaxation of a slab in our DFT code, 2 runs (128 atoms): 1,368 to 1,527 s each on 60 vCPUs (AMD EPYC).", "r²SCAN+rVV10 relaxation of a slab in our DFT code, 6 runs (56 to 72 atoms): 51 to 1,746 s each on 16 vCPUs (AMD EPYC, Intel Xeon)."]}